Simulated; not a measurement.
{"formula": "Li3Pd4Sb", "space_group": "I4/mmm", "property": "electric field gradients and quadrupole couplings", "method": {"name": "r²SCAN", "program": "our DFT code", "known_error": "In our tests on 74 crystals, 83 quadrupole couplings of various elements lay typically 10% from the measured ones, and within 25% four times in five, though small ones can be far off."}, "notes": ["The gradients are for atoms at rest. Vzz is the tensor's principal value of largest size. A coupling is the size of eQVzz/h, for the isotope's tabulated quadrupole moment Q (Stone, IAEA, INDC(NDS)-0833, 2021). A site's number counts its element's sites in the structure's order.", "Spin–orbit coupling is left out, which can move the gradients at and beside Sb. In our tests it moved some heavy elements' by next to nothing, and Bi's in Bi₂Se₃ by over half.", "The gradient at Pd is what is left of large parts that cancel. In our repeats of gradients over 0.3 × 10²¹ V/m² that passed our other checks, our DFT code's and VASP's sizes differed by over a quarter at 3 of 36 sites of Pd and 12 of 55 of Pt."], "caution": "Some of these results are doubtful; see the notes after them.", "structure": {"cell": {"a": 4.43, "c": 11.736}, "sites": [["Li", "2a", 0, 0, 0], ["Li", "4e", 0, 0, 0.2457], ["Pd", "8g", 0, 0.5, 0.129], ["Sb", "2b", 0, 0, 0.5]], "relaxed_in": "r²SCAN", "starting_structure": "a calculated one from the Alexandria database"}, "values": {"sites": {"Li1": {"Vzz_1e21_V_per_m2": -0.03}, "Li2": {"Vzz_1e21_V_per_m2": 0.08, "asymmetry": 0.0, "isotope": "7Li", "quadrupole_coupling_size_MHz": 0.081, "highest_NQR_line_MHz": 0.04}, "Pd": {"Vzz_1e21_V_per_m2": -1.88, "asymmetry": 0.43, "isotope": "105Pd", "quadrupole_coupling_size_MHz": 30.1, "highest_NQR_line_MHz": 8.72}, "Sb": {"Vzz_1e21_V_per_m2": 5.37, "asymmetry": 0.0, "Vzz_axis": "along c (towards a neighbouring Li)", "isotope": "121Sb", "quadrupole_coupling_size_MHz": 70.5, "highest_NQR_line_MHz": 21.1}}}, "ground_state": {"method": "r²SCAN", "program": "our DFT code", "energy_above_hull_meV_per_atom": 7, "magnetic_order": "none"}, "notes_on_the_results": {"notes": ["By Löwdin's projections, Sb's p orbital along the axis of Vzz holds 1.12 electrons, and the two across it 1.20 each on average. These counts move charge from anions to cations, so they compare only between sites with like neighbours, and to about 0.03 electron. In our tests an imbalance of under 0.2 electron followed the gradient poorly.", "At Li1, Li2 and Pd, a coarser mesh of k-points may change the gradient by up to a quarter, or by 0.04 × 10²¹ V/m² where it is small.", "At Li1 the asymmetry comes out as 0.00, and 7Li's coupling and highest NQR line as 0.032 and 0.016 MHz. Only Vzz is given as a value, and it shows only that the gradient is near zero, since in a metal so small a one may be mostly the k-mesh's noise."]}, "run_times": {"this_property": ["Our DFT code, r²SCAN single point with electric field gradients (8 atoms, 4,000 k-points): 24 s on 16 vCPUs (Intel Xeon).", "Our DFT code, r²SCAN single point with electric field gradients (8 atoms, 1,600 k-points): 16 s on 4 vCPUs (Intel Xeon).", "Our DFT code, r²SCAN single point (8 atoms, 864 k-points): 26 s on 4 vCPUs (Intel Xeon).", "Together these used 9.2 vCPU-minutes."]}}